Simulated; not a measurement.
{"formula": "EuY2F8", "space_group": "Cm", "property": "magnetic ground state among collinear orders", "method": {"name": "r²SCAN", "program": "dft", "known_error": "On compounds whose moments are Eu's in our tests, it told rightly whether a magnet has a net moment or is an antiferromagnet in 40 of 65, gave a net moment to 25 of the 51 antiferromagnets, and gave moments to all 6 that have no magnetic order. Its competing phases and elements may have used any of our builds. Put on one zero, their energies agreed within 0.13 meV per atom in nine of ten, but about one magnetic run in fifty ended in another state."}, "notes": ["The moments are spins alone, and a site's is that within a sphere whose radius is about 0.4 of its atom's shortest bond.", "r²SCAN can make the volume of a compound of divalent Eu 5% too small.", "r²SCAN puts europium's filled 4f states too high, so the real gap may be much wider than r²SCAN's."], "caution": "Some of these results are doubtful; see the notes after them.", "values": {"magnetic_order": "ferromagnetic", "kind_of_order_is_decided_in_this_method": false, "net_moment_μB_per_formula_unit": 7.0, "magnetisation_T": 0.56, "site_moments_μB": {"Eu": 6.82}, "list_of_orders": [{"order": "parallel spins", "energy_meV_per_magnetic_atom": 0}, {"order": "spins opposed in none of the Eu–Eu pairs at 4.21 Å and half at 6.18 Å", "energy_meV_per_magnetic_atom": 0.0}, {"order": "spins opposed in none of the Eu–Eu pairs at 4.21 Å and all at 6.18 Å", "energy_meV_per_magnetic_atom": 0.0}, {"order": "spins opposed in all of the Eu–Eu pairs at 4.21 Å and none at 6.18 Å", "energy_meV_per_magnetic_atom": 0.6}]}, "structure": {"cell": {"a": 6.903, "b": 10.259, "c": 4.215, "beta": 101.96}, "sites": [["Eu", "2a", 0, 0, 0], ["Y", "4b", 0.0031, 0.322, 0.4538], ["F", "2a", 0.3842, 0, 0.1611], ["F", "2a", 0.6243, 0, 0.7458], ["F", "4b", 0.0002, 0.2479, 0.9513], ["F", "4b", 0.1906, 0.1358, 0.5185], ["F", "4b", 0.3123, 0.364, 0.3749]], "relaxed_in": "r²SCAN", "starting_structure": "a calculated one from the Alexandria database"}, "ground_state": {"method": "r²SCAN", "program": "dft", "energy_above_hull_meV_per_atom": 13}, "notes_on_the_results": {"notes": ["By their coarse meshes of k-points, the list's energies can be several meV off.", "The lowest orders that were compared lie within 1 meV per magnetic atom of each other, so in this method the crystal would order only below about 10 K, if at all, unless other pairs of spins couple more strongly.", "The magnetic order is undecided, since the lowest states are too close to rank with confidence. One of them has opposed spins and no net moment, and the values are for another.", "This is the lowest state found from six collinear starts. The list's distances and energies, per Eu, are from rougher runs with fewer k-points, on the structure relaxed from parallel spins. With the full k-points, and relaxed only where that promised a gain, the best other state lies within 0.1 meV per Eu of it. The gap depends on the order: in r²SCAN and on the same k-points, another state, with opposed spins and no net moment, has a gap that is 0.05 eV wider. The list leaves out further states, from +0.6 up."]}}